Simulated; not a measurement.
{"formula": "Ni2FeSbO6", "space_group": "R3", "property": "magnetic ground state among collinear orders", "method": {"name": "r²SCAN+U (U = 2.4 eV on Ni and 2.5 eV on Fe)", "program": "dft", "known_error": "On oxides and halides with a U in our tests, it told rightly whether a magnet has a net moment or is an antiferromagnet in 158 of 184, missed measured ordered moments by 0.3 μB on average, and gave an order to 10 of 11 that really have none. Its competing phases and elements may have used one too. Put on one zero, their energies agreed within 0.13 meV per atom in nine of ten, but about one magnetic run in fifty ended in another state."}, "notes": ["The moments are spins alone, and a site's is that within a sphere whose radius is about 0.4 of its atom's shortest bond.", "A label such as Ni1 counts that element's sites, in the structure's order.", "The values with spin–orbit coupling rest on a further run, with no atom moved and the spins started along c. All the others leave it out.", "In our tests on oxides, the gap in r²SCAN with a U missed measured ones by 0.5 eV on average, and was about as often too wide as too narrow."], "caution": "Some of these results are doubtful; see the notes after them.", "values": {"magnetic_order": "antiferromagnetic", "kind_of_order_is_decided_in_this_method": true, "net_moment_μB_per_formula_unit": 0.0, "site_moments_μB": {"Ni1": [1.67, -1.67], "Ni2": [1.69, -1.69], "Fe": [3.97, -3.97], "O1": [0.13, -0.13], "O2": [0.12, -0.12]}, "with_spin_orbit": {"sizes_of_spin_moments_μB": {"Ni": 1.68, "Fe": 3.97}}, "without_it_on_the_same_k_points": {"sizes_of_spin_moments_μB": {"Ni": 1.68, "Fe": 3.97}}, "list_of_orders": [{"order": "the ground state's order (spins opposed in none of the Fe–Ni1 pairs at 2.84 Å, none of the Fe–Ni2 pairs at 3.02 Å and all of the Fe–Ni1 pairs at 3.45 Å)", "energy_meV_per_magnetic_atom": -28}, {"order": "spins opposed in all of the Fe–Ni1 pairs at 2.84 Å, none of the Fe–Ni2 pairs at 3.02 Å and all of the Fe–Ni1 pairs at 3.45 Å", "energy_meV_per_magnetic_atom": -24}, {"order": "spins opposed in none of the Fe–Ni1 pairs at 2.84 Å, all of the Fe–Ni2 pairs at 3.02 Å and all of the Fe–Ni1 pairs at 3.45 Å", "energy_meV_per_magnetic_atom": -18.8}, {"order": "Fe opposed to Ni (spins opposed in all of the Fe–Ni1 pairs at 2.84 Å, all of the Fe–Ni2 pairs at 3.02 Å and all of the Fe–Ni1 pairs at 3.45 Å)", "energy_meV_per_magnetic_atom": -13.9}, {"order": "parallel spins", "energy_meV_per_magnetic_atom": 0}]}, "structure": {"cell": {"a": 5.121, "c": 13.84}, "sites": [["Ni", "3a", 0, 0, 0], ["Ni", "3a", 0, 0, 0.4944], ["Fe", "3a", 0, 0, 0.2048], ["Sb", "3a", 0, 0, 0.6981], ["O", "9b", 0.0356, 0.3519, 0.7664], ["O", "9b", 0.0374, 0.6773, 0.2686]], "relaxed_in": "r²SCAN+U (U = 2.4 eV on Ni and 2.5 eV on Fe)", "starting_structure": "a calculated one from the Alexandria database"}, "ground_state": {"method": "r²SCAN+U", "program": "dft", "energy_above_hull_meV_per_atom": 21}, "notes_on_the_results": {"notes": ["By their coarse meshes of k-points, the list's energies can be several meV off.", "Spins are parallel out to 3.02 Å, and opposed in all of the Fe–Ni1 pairs at 3.45 Å and in none of the Ni1–Ni2 pairs at 3.70 Å.", "This is the lowest state found from 17 collinear starts. The list's distances and energies, per Ni or Fe atom, are from rougher runs with fewer k-points, on the structure relaxed from parallel spins. With the two compared states relaxed and with the full k-points, this state lies 29 meV per Ni or Fe atom below parallel spins. The list leaves out further states, from −16.1 up."]}}